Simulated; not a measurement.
{"formula": "RbLiOsO4", "space_group": "I-4", "property": "band gap", "method": {"name": "HSE06, without phonons or spin–orbit coupling, but for the values that name the coupling", "program": "dft", "known_error": "In our tests on 13 compounds of Ru, Rh or Os without moments, to which it gave under 2.3 eV, HSE06's gap was always wider than the measured one, by 0.35 eV on average."}, "notes": ["HSE06's band edges were sought on its k-mesh, at points where the ground state's bands lie at or near their edges, and where its own levels pointed to a narrower gap. So a place that symmetry doesn't fix is usually taken from those bands, and is only rough.", "The change that spin–orbit coupling makes to the gap is from HSE06 made self-consistent with it.", "Coordinates of k are in the reciprocal axes of the conventional cell."], "values": {"band_gap_eV": 2.46, "gap_type": "indirect", "valence_top_at": "zone-boundary point k = (0.5, 0.5, 0)", "conduction_bottom_at": "Γ", "least_direct_gap_eV": 2.58, "least_direct_gap_at": "near k = (0.25, 0.25, 0)", "band_gap_with_spin_orbit_eV": 2.42, "least_direct_gap_with_spin_orbit_eV": 2.45}, "structure": {"cell": {"a": 5.999, "c": 7.41}, "sites": [["Rb", "2a", 0, 0, 0], ["Li", "2b", 0, 0, 0.5], ["Os", "2c", 0, 0.5, 0.25], ["O", "8g", 0.1021, 0.2414, 0.3321]], "relaxed_in": "r²SCAN", "starting_structure": "a calculated one from the Alexandria database"}, "ground_state": {"method": "r²SCAN", "program": "dft", "energy_above_hull_meV_per_atom": 114, "band_gap_eV": 1.31, "band_gap_with_spin_orbit_eV": 1.26, "magnetic_order": "none"}, "run_times": {"this_property": ["HSE06 single point with band energies, 2 runs (7 atoms): 7 s (3×3×3 k-mesh, bands at 3 k-points) and 11 s (5×5×5 k-mesh, bands at 6 k-points) on 16 vCPUs (Intel Xeon).", "HSE06+SOC single point with band energies (7 atoms, 3×3×3 k-mesh, bands at 3 k-points): 50 s on 16 vCPUs (Intel Xeon).", "Together these used 18 vCPU-minutes."]}}